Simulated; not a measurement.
{"formula": "CrRh4CuIn2", "space_group": "P4/mmm", "property": "magnetocrystalline anisotropy and orbital moments", "method": {"name": "r²SCAN with spin–orbit coupling, in the projected form, by second variation, summed by tetrahedra", "program": "dft", "known_error": "On 20 ferromagnetic metals in our tests, given their measured structures and orders, it had the measured easy direction for 16 and the anisotropy constant within a factor of two for 10, but another order can reverse its sign. r²SCAN has no unique form for spins that can tilt. On 60 random magnets with small cells, in the DFT code but with smearing, older PAW data and coarser k-meshes, the spin–orbit part in its multicollinear form, which we trust less, differed from the projected form's by a median of 21%, and had the other sign for 6. In the projected form, second variation came within 10% of self-consistent runs for 56 of the 58 of those that had both."}, "notes": ["In the calculated order, spins are opposed in half of the Cr–Cr pairs at 4.36 Å and in all at 6.17 Å. The real crystal's pattern can be another.", "The anisotropy is for 0 K, and includes the dipolar energy. We haven't tested the orbital moments against measurements.", "The remaining notes are on the crystal's structure and ground state.", "r²SCAN puts the magnetic metals Cr, Fe and Co too low in energy beside many of their compounds, so one that has been made can seem unstable, most of all where that element is among its competing phases.", "r²SCAN can give a metal moments that are too large, or that the real one lacks, and can choose the wrong order."], "structure": {"cell": {"a": 4.359, "c": 6.253}, "sites": [["Cr", "1a", 0, 0, 0], ["Rh", "4i", 0, 0.5, 0.2489], ["Cu", "1d", 0.5, 0.5, 0.5], ["In", "1b", 0, 0, 0.5], ["In", "1c", 0.5, 0.5, 0]], "relaxed_in": "r²SCAN", "starting_structure": "a calculated one from the Open Quantum Materials Database"}, "values": {"anisotropy_constant_MJ_per_m3": 0.34, "anisotropy_energy_meV_per_magnetic_atom": 0.25, "easy_axis": "a", "hard_axis": "c", "direction_is_clear_of_the_k_point_error": true, "orbital_moments_μB": {"spins along a": {"Cr": 0.006, "Rh": 0.005}, "spins along b": {"Cr": 0.007, "Rh": 0.016}}}, "ground_state": {"method": "r²SCAN", "program": "dft", "energy_above_hull_meV_per_atom": 28, "magnetic_order": "antiferromagnetic"}, "notes_on_the_results": {"notes": ["Spin–orbit coupling is added to the collinear state by second variation. In r²SCAN the spin moments within atomic spheres are Cr ±2.92; Rh ±0.05 and 0.00 μB.", "The easiest direction is a. Spins along b cost 0.254 meV per magnetic atom more, and along c, the hardest, 0.319. The barrier between the first two is K = 0.343 MJ/m³, to within about 0.024 from the k-points and how they are summed. The order has less symmetry than the crystal, and this is for the domain whose spins are reversed by the shortest step along b and kept by that along a.", "In meV per magnetic atom, the energy along b less that along a is made of +0.240 from spin–orbit coupling in second variation with smearing, −0.019 from removing the smearing and +0.033 from the dipolar fields between the atoms (without a sample's shape). Half the change in each element's spin–orbit energy is Cr +0.009, Rh +0.248, Cu +0.014, In −0.068. That splits what two elements cause together equally between them, and would add up to the first part if second order were exact.", "Orbital moments are means over a site's atoms, projected on orthogonalised (Löwdin) atomic orbitals, in second variation, and positive where parallel to the atom's spin.", "The dipolar part is summed over the spin density of the run without spin–orbit coupling. It leaves out each atom's field on itself, taking an atom to be all the points that lie nearest to it.", "In its projected form, r²SCAN sees the spin density only along the direction that is being tested, so a tilt of the spins away from that direction has no exchange field.", "The finest k-mesh has 1,728 points. The directions' energies are summed on it by tetrahedra, which have no smearing but converge more slowly with the k-mesh. The density, the spin and orbital moments and the elements' shares have a Gaussian smearing of 0.1 eV. The PAW data and the cutoff, of 528 eV, are the defaults of the DFT code."]}, "run_times": {"this_property": ["r²SCAN single point (16 atoms, 216 k-points, spin-polarised): 77 s on 8 vCPUs (Intel Xeon).", "NumPy and SciPy, dipolar sum over the spin density: 11 s on 8 vCPUs (Intel Xeon).", "r²SCAN single point with force-theorem magnetic anisotropy, continued from the converged state (16 atoms, 216 k-points, 1,728-point k-mesh for the non-self-consistent bands, spin-polarised): 14 min on 8 vCPUs (Intel Xeon).", "Together these used 2.0 vCPU-hours."]}}